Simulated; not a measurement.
{"formula": "Cs3BiPu2Te6", "space_group": "C2/m", "property": "refractive index and optical absorption", "method": {"name": "r²SCAN+rVV10 by independent particles, moved to HSE06's gap, without excitons, local fields, phonons or spin–orbit coupling", "program": "dft", "known_error": "We have no test on magnets, and in our tests on 54 other crystals with direct gaps over 1.2 eV, it missed the refractive index measured below the gap by 3% on average."}, "notes": ["Spin–orbit coupling, which is left out, splits a partly filled f shell, and may change the gap and this spectrum markedly.", "The onsets share the error of HSE06's gap. We have no test on such magnets, and in our tests on four magnetic dioxides of actinides HSE06 missed the measured gap by 0.3 eV on average.", "The remaining notes are on the crystal's structure and ground state.", "A partly filled 5f shell has several states in r²SCAN, and a calculation can end in one that is up to 0.1 eV per atom above the lowest, with another gap and another ranking of the magnetic orders.", "With moments on an open 5f shell, the gap in r²SCAN+rVV10 was typically one to two thirds of HSE06's in our tests, both without spin–orbit coupling, which may narrow them.", "With spin–orbit coupling a gap in r²SCAN+rVV10 is usually too narrow, so it needn't be nearer the real one than the gap without.", "r²SCAN+rVV10 can choose the wrong magnetic order, or give one to a crystal that really has none."], "caution": "The crystal's structure or ground state is in some doubt; see the notes after the results.", "structure": {"cell": {"a": 8.052, "b": 13.821, "c": 9.199, "beta": 106.87}, "sites": [["Cs", "2a", 0, 0, 0], ["Cs", "4g", 0, 0.3338, 0], ["Bi", "2d", 0, 0.5, 0.5], ["Pu", "4h", 0, 0.1669, 0.5], ["Te", "4i", 0.2319, 0, 0.6926], ["Te", "8j", 0.2308, 0.333, 0.6937]], "relaxed_in": "r²SCAN+rVV10", "starting_structure": "a calculated one from the Alexandria database"}, "values": {"refractive_index_at_long_wavelengths": 2.49, "electronic_permittivity": 6.19, "refractive_index_at_589_nm": 2.7, "refractive_index_at_589_nm_by_polarisation": {"nearly perpendicular to the ab plane": 2.52, "nearly perpendicular to the ac plane": 2.78, "at 6° from a": 2.8}, "birefringence_at_long_wavelengths": 0.183, "birefringence_at_589_nm": 0.285, "abbe_number": null, "onset_of_direct_absorption_at_1_per_μm_eV": 2.45, "onset_above_band_gap_eV": 0.26, "onset_of_direct_absorption_at_10_per_μm_eV": 3.32, "direct_absorption_at_589_nm_per_μm": 0, "efficiency_of_an_ideal_solar_cell_0.5_μm_thick_by_direct_absorption_percent": 11.9}, "ground_state": {"method": "r²SCAN+rVV10", "program": "dft", "energy_above_hull_meV_per_atom": 4, "magnetic_order": "antiferromagnetic"}, "notes_on_the_results": {"notes": ["Every transition is moved up by 1.34 eV, which makes the least direct gap 2.26 eV, as in HSE06. The band gap in HSE06 is 2.19 eV, and without phonons nothing is absorbed between the two.", "The transition across r²SCAN+rVV10's least direct gap is forbidden or nearly so: its Kane energy 2|p|²/m is under 0.01 eV. The first transition at that point whose mean Kane energy is 1 eV or more lies 1.82 eV higher.", "Some polarisation reaches 1 per μm at 2.28 eV, and at 3.10 eV all of them do, a spread of 0.82 eV. The first polarisation lies at 6° from a and the last nearly perpendicular to the ab plane, 80° apart. In between, the strongest absorption falls back to 1.0 per μm, at 2.78 eV.", "Up to 9 eV, the mean ε₂, smoothed by 0.1 eV, has peaks of 0.35 at 2.6 eV and 15 at 4.7 eV.", "The mean index rises by 0.1931 from 656 to 486 nm, for an Abbe number of 8.8, which doesn't count, since the crystal absorbs at or near those wavelengths.", "Sunlight (AM1.5G) offers 10.9 mA/cm² above the band gap of 2.19 eV, of which a film 500 nm thick on a mirror, with no reflection at its front, absorbs 6.9 by direct transitions. With only the radiative loss of a perfect absorber with that gap, a film's efficiency would be 11.9%. That is as uncertain as the absorption near the edge.", "The shift exceeds the gap that it corrects, so the strength of the absorption near the edge is uncertain. Where that absorption is strong, the index is uncertain too, even at long wavelengths. In a magnet one shift for all transitions is crude, and those within an ion's own shell, which colour many such crystals, are missing. Its magnetic order, with its orbitals, has less symmetry than the given structure, and so adds to any difference between polarisations. Domains, or warmth, would average that part out. With Bi and Pu, spin–orbit coupling could lower the edge by anything from almost nothing to about 1.2 eV, and no value from this spectrum is corrected for that. If p, d or f levels of Bi, Pu and Te form a band edge, spin–orbit coupling mixes them, which can brighten a weak or forbidden transition, though not one that parity forbids, and can shrink the spread between polarisations. r²SCAN+rVV10 misplaces the f levels of Pu, so the transitions from or to them are unreliable.", "The remaining notes are on the crystal's structure and ground state.", "The ground state's moments on plutonium are the spins alone, without the orbital moments that spin–orbit coupling brings. The real moments on plutonium, and their order, may be quite different, or they may vanish.", "In its magnetic order, a distortion strains the crystal by up to 0.3%, which is averaged out in the structure that is given.", "The ground state's band edges weren't searched for again with spin–orbit coupling, so its gap with that may be too wide."]}, "run_times": {"this_property": ["HSE06 single point with band energies, 2 runs (24 atoms, 6 k-points, bands at 8 k-points, spin-polarised): 35 to 36 min each on 32 vCPUs (Intel Xeon).", "PBEsol+U single point, with its SCF unconverged (24 atoms, 4 k-points, spin-polarised): 7.1 min on 4 vCPUs (Intel Xeon).", "PBEsol+U single point, 2 runs (24 atoms, 4 k-points, spin-polarised): 54 s to 7.0 min each on 4 vCPUs (Intel Xeon).", "PBEsol+U search for the lowest filling of the orbitals (24 atoms, 4 k-points, spin-polarised, light settings): 16 min on 4 vCPUs (Intel Xeon).", "r²SCAN+rVV10 single point with independent-particle optics, with its SCF unconverged, 2 runs (24 atoms, 48 k-points, spin-polarised): 17 min (1 k-point for the optics, 91 empty bands) and 24 min (210 empty bands) on 16 vCPUs (Intel Xeon).", "r²SCAN+rVV10 single point with independent-particle optics, 2 runs (24 atoms, 48 k-points, spin-polarised): 43 min (1 k-point for the optics, 91 empty bands) and 88 min (210 empty bands, k·p interpolation between the k-points) on 32 vCPUs (Intel Xeon).", "Together these used 120 vCPU-hours."]}}